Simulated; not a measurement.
{"material": "amorphous Ca₀.₈Ta₀.₂O₁.₁₁N₀.₁₂ on GaN", "family": "amorphous insulators on GaN and silicon carbide", "design": {"channel": "GaN", "host": "Ca", "guest": "Ta", "share": 0.2, "nitrogen": 0.1}, "what": "band alignment of amorphous Ca₀.₈Ta₀.₂O₁.₁₁N₀.₁₂ on GaN(0001)", "method": "The line-up is the mean of 10 stacks in r²SCAN, and the insulator's edges are the median of 6 vibrating cells in dielectric-dependent PBE0. All were quenched with the learned potential PET-MAD. The channel's edges are HSE06's, with spin–orbit coupling. The code is our DFT code, but for the channel's lattice and spin–orbit shift and the permittivity, which are VASP's. The interfaces are abrupt, with no interlayer. A stack has a gap if r²SCAN gives it over 0.3 eV at its one k-point. The others are averaged in, and the barriers are unsound if they are the majority. The optical permittivity is from r²SCAN in VASP.", "check_against_measurements": {"summary": "Barriers for holes were compared with 18 photoemission values from three groups, mostly of simple oxides on GaN. A change of insulator within one group's values was 0.63 eV off, against 1.03 eV for predicting no change, but among the metal oxides alone it was hardly better than predicting no change. Barriers for electrons failed the same check (1.6 eV off, no better than no change), and oxynitrides, the interface's own dipole and the other properties are unchecked.", "properties": {"barrier for holes": {"bar": "missed, with an error in a change of 0.63 eV, where 0.5 was allowed and predicting no change gives 1.03", "least_change_taken_as_resolved": "0.65 eV"}}, "failed": {"barrier for electrons": "an error in a change of 1.63 eV, against a bar of 0.50 and 1.60 for predicting no change"}}, "known_limit": "Against 12 measured cases on GaN and SiC, ten of this method's conduction edges were within about 0.8 eV, as often high as low. MgO's was about 3 eV too low, and that of an oxide of Al and Ti 1.5 eV too high. So a change in the barrier for electrons between insulators was no better than predicting none.", "caveats": ["By our own rule, a cell is partly crystallised if its cations' strongest Bragg peak is over half a perfect crystal's. Glassy ones have 0.15 to 0.4 of it, and some lie between.", "The hybrid's gaps of these glasses can miss those of real films by about 2 eV either way. Silica's is 9.9 eV against a measured 8.9 (Afanas'ev and Stesmans, 2000), and MgO's barriers on GaN are 2.3 eV for holes and 0.1 for electrons, against a measured 1.2 and 2.8 (Supardan and colleagues, 2019)."], "percent_of_stacks_with_a_gap": 90.0, "channel_gap_ev": 3.154, "values": {"electron_barrier_ev": 1.045, "hole_barrier_ev": 0.511, "insulator_gap_ev": 4.711}, "standard_errors_of_sampling": {"electron_barrier_ev": 0.164, "hole_barrier_ev": 0.241, "insulator_gap_ev": 0.245}, "partly_crystallised_but_counted_with_the_rest": {"stacks": "0 of 10", "cells_of_the_glass": "0 of 6"}, "definitions": "The barrier for holes is the channel's valence edge less the insulator's, and that for electrons is the insulator's conduction edge less the channel's. By our own rule, the glass's valence edge passes over one filled level for every 20 anions, which in oxides usually puts it 0.2 to 0.7 eV under the highest, and with nitrogen can put it further. Its conduction edge passes over up to as many empty levels that are spread over fewer than ten atoms.", "run_times": ["r²SCAN and HSE06 on the channel's crystal in our DFT code (4 atoms): 11 s on 16 vCPUs (Intel Xeon).", "melt, quench and vibrations of the glass with PET-MAD, 6 runs (112 atoms): 2,282 to 2,369 s each on 4 vCPUs (AMD EPYC).", "r²SCAN relaxation of the glass in our DFT code, 6 runs (112 atoms): 209 to 995 s each on 16 vCPUs (AMD EPYC, Intel Xeon).", "levels of the glass in our DFT code, once with HSE06 and twice with dielectric-dependent PBE0, 6 runs (112 atoms): 305 to 668 s each on 16 vCPUs (AMD EPYC, Intel Xeon).", "melt and quench of the insulator on the channel with PET-MAD, 10 runs (289 atoms): 1,284 to 3,739 s each on 16 vCPUs (AMD EPYC).", "r²SCAN relaxation of the stack in our DFT code, 10 runs (379 atoms): 475 to 1,218 s each on 16 vCPUs (AMD EPYC, Intel Xeon)."]}